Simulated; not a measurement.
{"series": "Exchange of hydroxide, oxide or water for HF, to give Mo(VI) with n × fluoride, at a net charge of −2", "what_changes": "the number of ligands, n", "about": "These values are gathered from the members' own records, and the series may have further members that aren't given here. A pair of members is compared in the methods that have both. The methods disagree on it if two put it in opposite orders, each by more than any stated margin, and it's otherwise too close to tell if one is within that margin. Signs are counted likewise. A percentage is null where the mean size is within the margin. Agreement between methods doesn't show that they're right.", "quantities": [{"quantity": "log₁₀ K of exchange, with 12 outer waters", "methods_and_checks": ["Single points in def2-TZVPD and SMD water, with any CCSD(T) in a local approximation (DLPNO) and near its basis limit, on B3LYP-D4's structures and vibrations of the lowest forms that a learned potential proposed, at 25 °C. Any CCSD(T) has ωB97M-V's outer waters. All methods share their arrangements, which scatter by about 6 kJ/mol a solute, so small differences between members may be chance. We found too few measured constants of this sort to check it. As a rough guide, this is the check of our binding constants. Against 553 binding constants that were measured, or follow from measured constants, ωB97M-V's values with 12 outer waters were 2.5 powers of ten off on average (50% of their mean size), with a mean error of +1.8.", {"for": ["n = 3", "n = 4", "n = 5", "n = 6"], "about": "The local approximation can err more for a metal's oxo ions than for other species. On seven such reactions it was within 0.04 eV of canonical CCSD(T) for four, and off by 1.0, 2.2 and 2.3 powers of ten for the rest, the last being for HMnO₄'s pKa with no outer waters, which it puts at −2.0 against the canonical −4.3 (about 50% off)."}], "members": [{"member": "n = 1", "note": "[MoO₄]²⁻ + HF + H₂O ⇌ [MoO₃F(OH)(H₂O)]²⁻.", "ωB97M-V": -2.0, "PBE0-D3(BJ)": -6.8, "r²SCAN-D4": -4.2}, {"member": "n = 2", "note": "[MoO₃F(OH)(H₂O)]²⁻ + HF ⇌ [MoO₃F₂(H₂O)]²⁻ + H₂O.", "ωB97M-V": 7.5, "PBE0-D3(BJ)": 6.3, "r²SCAN-D4": 6.3}, {"member": "n = 3", "note": "[MoO₃F₂(H₂O)]²⁻ + HF ⇌ [MoO₂F₃(OH)]²⁻ + H₂O.", "ωB97M-V": 1.5, "PBE0-D3(BJ)": -0.1, "r²SCAN-D4": -0.5, "CCSD(T)": 0.3}, {"member": "n = 4", "note": "[MoO₂F₃(OH)]²⁻ + HF ⇌ [MoO₂F₄]²⁻ + H₂O.", "ωB97M-V": 3.9, "PBE0-D3(BJ)": 2.5, "r²SCAN-D4": 1.9, "CCSD(T)": 3.7}, {"member": "n = 5", "note": "[MoO₂F₄]²⁻ + HF ⇌ [MoOF₅(OH)]²⁻.", "ωB97M-V": -14.2, "PBE0-D3(BJ)": -16.3, "r²SCAN-D4": -13.0}, {"member": "n = 6", "note": "[MoOF₅(OH)]²⁻ + HF ⇌ [MoOF₆]²⁻ + H₂O.", "ωB97M-V": 3.4, "PBE0-D3(BJ)": 2.0, "r²SCAN-D4": 1.4, "CCSD(T)": 2.5}]}, {"quantity": "log₁₀ K of exchange, with no outer waters", "methods_and_checks": ["Single points in def2-TZVPD and SMD water, with any CCSD(T) in a local approximation (DLPNO) and near its basis limit, on B3LYP-D4's structures and vibrations of the lowest forms that a learned potential proposed, at 25 °C. Each species' form was chosen by ωB97M-V, allowing for outer waters, and so needn't be its lowest without them, or in another method. We found too few measured constants of this sort to check it. As a rough guide, this is the check of our binding constants. Against 553 binding constants that were measured, or follow from measured constants, ωB97M-V's values with no outer waters were 9.3 powers of ten off on average (185% of their mean size), with a mean error of +9.3.", "The local approximation can err more for a metal's oxo ions than for other species. On seven such reactions it was within 0.04 eV of canonical CCSD(T) for four, and off by 1.0, 2.2 and 2.3 powers of ten for the rest, the last being for HMnO₄'s pKa with no outer waters, which it puts at −2.0 against the canonical −4.3 (about 50% off)."], "members": [{"member": "n = 1", "note": "[MoO₄]²⁻ + HF ⇌ [MoO₃F(OH)]²⁻.", "ωB97M-V": 2.0, "PBE0-D3(BJ)": 0.8, "r²SCAN-D4": 2.8, "LC-ωPBE-D3(BJ)": 1.8, "CCSD(T)": 1.5}, {"member": "n = 2", "note": "[MoO₃F(OH)]²⁻ + HF ⇌ [MoO₃F₂(H₂O)]²⁻.", "ωB97M-V": 5.0, "PBE0-D3(BJ)": 3.8, "r²SCAN-D4": 5.7, "LC-ωPBE-D3(BJ)": 4.7, "CCSD(T)": 4.2}, {"member": "n = 3", "note": "[MoO₃F₂(H₂O)]²⁻ + HF ⇌ [MoO₂F₃(OH)]²⁻ + H₂O.", "ωB97M-V": 7.7, "PBE0-D3(BJ)": 6.8, "r²SCAN-D4": 7.5, "LC-ωPBE-D3(BJ)": 8.3, "CCSD(T)": 6.5}, {"member": "n = 4", "note": "[MoO₂F₃(OH)]²⁻ + HF ⇌ [MoO₂F₄]²⁻ + H₂O.", "ωB97M-V": 8.1, "PBE0-D3(BJ)": 7.8, "r²SCAN-D4": 8.4, "LC-ωPBE-D3(BJ)": 8.5, "CCSD(T)": 7.8}, {"member": "n = 5", "note": "[MoO₂F₄]²⁻ + HF ⇌ [MoOF₅(OH)]²⁻.", "ωB97M-V": -12.1, "PBE0-D3(BJ)": -13.0, "r²SCAN-D4": -9.3, "LC-ωPBE-D3(BJ)": -13.3}, {"member": "n = 6", "note": "[MoOF₅(OH)]²⁻ + HF ⇌ [MoOF₆]²⁻ + H₂O.", "ωB97M-V": 6.5, "PBE0-D3(BJ)": 6.2, "r²SCAN-D4": 6.8, "LC-ωPBE-D3(BJ)": 7.1, "CCSD(T)": 5.6}]}, {"quantity": "the product's shortest bond from the centre to that ligand, in Å", "methods_and_checks": ["B3LYP-D4 in C-PCM water, with no outer waters. Each species' form was chosen by ωB97M-V, allowing for outer waters, and so needn't be its lowest without them, or in another method."], "members": [{"member": "n = 1", "note": "In [MoO₃F(OH)]²⁻.", "B3LYP-D4": 2.148}, {"member": "n = 2", "note": "In [MoO₃F₂(H₂O)]²⁻.", "B3LYP-D4": 2.066}, {"member": "n = 3", "note": "In [MoO₂F₃(OH)]²⁻.", "B3LYP-D4": 1.977}, {"member": "n = 4", "note": "In [MoO₂F₄]²⁻.", "B3LYP-D4": 1.948}, {"member": "n = 5", "note": "In [MoOF₅(OH)]²⁻.", "B3LYP-D4": 1.975}, {"member": "n = 6", "note": "In [MoOF₆]²⁻.", "B3LYP-D4": 1.97}]}]}